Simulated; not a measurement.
{"formula": "Sc2VIr5B2", "space_group": "P4/mbm", "property": "electric field gradients and quadrupole couplings", "method": {"name": "r²SCAN", "program": "dft", "known_error": "These runs use the DFT code's usual PAW data, as the ground state did."}, "notes": ["The gradients are for atoms at rest. Vzz is the tensor's principal value of largest size. A coupling is the size of eQVzz/h, for the isotope's tabulated quadrupole moment Q (Stone, IAEA, INDC(NDS)-0833, 2021). A site's number counts its element's sites in the structure's order.", "Spin–orbit coupling is left out, which can move the gradients at and beside Ir. In our tests it moved some heavy elements' by next to nothing, and Bi's in Bi₂Se₃ by over half.", "The gradients are those of the magnetic state, whose order, uneven filling of the orbitals or slight distortion can give a site a gradient or an asymmetry that the structure's symmetry forbids. Where it makes a site's atoms differ, the largest is given. An NQR line leaves out the hyperfine field of that order, which would split it.", "The remaining notes are on the crystal's structure and ground state.", "r²SCAN can give a metal moments that are too large, or that the real one lacks, and can choose the wrong order."], "caution": "Some of these results are doubtful; see the notes after them.", "structure": {"cell": {"a": 9.37, "c": 3.065}, "sites": [["Sc", "4g", 0.1765, 0.6765, 0], ["V", "2a", 0, 0, 0], ["Ir", "2c", 0, 0.5, 0.5], ["Ir", "8j", 0.0706, 0.2184, 0.5], ["B", "4g", 0.3775, 0.8775, 0]], "relaxed_in": "r²SCAN", "starting_structure": "a measured one from the Crystallography Open Database"}, "values": {"sites": {"Sc": {"Vzz_1e21_V_per_m2": -0.67, "asymmetry": 0.62, "isotope": "45Sc", "quadrupole_coupling_size_MHz": 3.57, "highest_NQR_line_MHz": 0.735}, "V": {"Vzz_1e21_V_per_m2": -0.88, "asymmetry": 0.0, "isotope": "51V", "quadrupole_coupling_size_MHz": 1.1, "highest_NQR_line_MHz": 0.236}, "Ir1": {"Vzz_1e21_V_per_m2": -13.9, "asymmetry": 0.94, "Vzz_axis": "at right angles to c", "isotope": "191Ir", "quadrupole_coupling_size_MHz": 274, "highest_NQR_line_MHz": 156}, "Ir2": {"Vzz_1e21_V_per_m2": -9.54, "asymmetry": 0.84, "Vzz_axis": "at right angles to c", "isotope": "191Ir", "quadrupole_coupling_size_MHz": 188, "highest_NQR_line_MHz": 105}, "B": {"Vzz_1e21_V_per_m2": -0.29, "asymmetry": 0.7, "isotope": "11B", "quadrupole_coupling_size_MHz": 0.282, "highest_NQR_line_MHz": 0.152}}}, "ground_state": {"method": "r²SCAN", "program": "dft", "energy_above_hull_meV_per_atom": 19, "magnetic_order": "antiferromagnetic"}, "notes_on_the_results": {"notes": ["By Löwdin's projections in the DFT code, Ir1's d orbitals hold 7.88 electrons, and dxy + dx²−y² − (dxz + dyz)/2 − dz² is +0.22, with z along the axis of Vzz; Ir2's d orbitals hold 7.94 electrons, and dxy + dx²−y² − (dxz + dyz)/2 − dz² is +0.14, with z along the axis of Vzz. These counts move charge from anions to cations, so they compare only between sites with like neighbours, and to about 0.03 electron. A positive imbalance makes Vzz more positive, but uneven p orbitals, which aren't counted, often outweigh it.", "The gradient at Ir1 and Ir2 is less sure than the known error says.", "At Sc, V and B, a coarser mesh of k-points may change the gradient by up to a quarter, or by 0.04 × 10²¹ V/m² where it is small.", "Where the asymmetry is near 1, Vzz's sign and axis say little."]}, "run_times": {"this_property": ["r²SCAN single point with electric field gradients (20 atoms, 700 k-points, spin-polarised): 2.8 min on 16 vCPUs (Intel Xeon).", "r²SCAN single point with electric field gradients on a coarser k-mesh as a check (20 atoms, 324 k-points, spin-polarised): 6.2 min on 4 vCPUs (Intel Xeon).", "r²SCAN single point (20 atoms, 400 k-points, spin-polarised): 65 s on 16 vCPUs (AMD EPYC).", "Together these used 87 vCPU-minutes."]}}